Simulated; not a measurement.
{"formula": "YBi2O4Br", "space_group": "P4/mmm", "property": "lattice thermal conductivity", "of": {"temperature_K": 300}, "method": {"name": "the phonons' Boltzmann equation with three-phonon, four-phonon and isotope scattering, and wave-like tunnelling between branches, on forces from r²SCAN", "program": "The DFT code, phono3py 4.13 and FourPhonon 1.3, with our own scripts for the force constants", "known_error": "In our test of r²SCAN near 300 K on 44 crystals that are bonded in three dimensions, it lay typically 13% above single crystals' measured values and 50% above polycrystals', and one in ten was off by a factor of 2."}, "notes": ["The conductivity is a mean over directions, for the perfect lattice as it is at 0 K, whether or not that survives to this temperature.", "The force constants were fitted to the forces in 90 randomly displaced supercells, with Born charges found by perturbation theory with r²SCAN.", "The strongest bonds set the cubic forces' share, which says little of a loosely held atom.", "The carriers' medians are weighted by the heat that each mode carries, and that of the free path needn't be the product of the other two. These medians follow whichever modes still carry the heat, so more scattering can raise them.", "The carriers' speed along a direction is only its part that way, and the figures that name no direction are of the mean.", "Branches are counted from the lowest at each wavevector.", "The phonons' mesh has 1,125 wavevectors, and a listed mode's share of the heat is that of all its equivalent wavevectors together. The modes nearest Γ also stand for the longer waves that the mesh misses, so their shares, and those of the lowest frequencies, depend on the mesh.", "Tunnelling between branches is in the conductivity, and is left out of the shares of the heat and of the medians.", "The grains' walls are taken to scatter every phonon. The values by axis within one grain have the bulk crystal's tunnelling.", "Wavevectors q are in the reciprocal axes of the conventional cell.", "The vibrations are calculated without spin–orbit coupling, which can shift them with such heavy atoms.", "The remaining notes are on the crystal's structure and ground state.", "The gap in r²SCAN is typically 20 to 30% too narrow, by our tests.", "With spin–orbit coupling a gap in r²SCAN is usually too narrow, so it needn't be nearer the real one than the gap without."], "caution": "Some of these results are doubtful; see the notes after them.", "structure": {"cell": {"a": 3.879, "c": 9.26}, "sites": [["Y", "1a", 0, 0, 0], ["Bi", "2h", 0.5, 0.5, 0.2679], ["O", "4i", 0, 0.5, 0.1488], ["Br", "1b", 0, 0, 0.5]], "relaxed_in": "r²SCAN", "starting_structure": "a measured one from the Crystallography Open Database"}, "values": {"conductivity_W_per_m_K": 7.4, "conductivity_by_axis_W_per_m_K": {"a": 10, "b": 10, "c": 1.6}, "isotopically_pure_conductivity_W_per_m_K": 7.4, "conductivity_in_100_nm_grains_W_per_m_K": 5.3, "conductivity_by_axis_within_one_100_nm_grain_W_per_m_K": {"a": 7.5, "b": 7.5, "c": 0.89}, "frequency_below_which_heat_is_carried_in_100_nm_grains_cm-1": {"50%": 75, "90%": 313}, "percent_of_heat_by_the_lowest_three_branches_in_100_nm_grains": 50, "lattice_thermal_diffusivity_mm2_per_s": 3.6, "isochoric_heat_capacity_MJ_per_m3_K": 2.04, "heat_carriers": {"median_free_path_nm": 34, "median_speed_km_per_s": 2.2, "median_lifetime_ps": 16, "percent_of_heat_capacity_that_carries_half_the_heat": 2.9}, "heat_carriers_along_the_best_direction": {"median_speed_km_per_s": 2.0, "median_lifetime_ps": 15, "percent_of_heat_capacity_that_carries_half_the_heat": 2.0}, "heat_carriers_along_the_worst_direction": {"median_speed_km_per_s": 1.6, "median_lifetime_ps": 40, "percent_of_heat_capacity_that_carries_half_the_heat": 0.13}, "frequency_below_which_heat_is_carried_cm-1": {"50%": 61, "90%": 279}, "percent_of_heat_by_frequency_cm-1": {"0 to 50": 39, "50 to 100": 39, "100 to 150": 7, "150 to 200": 4, "200 to 250": 1, "250 to 300": 3, "300 to 350": 4, "over 350": 4}, "percent_of_heat_by_branch": {"1": 19, "2": 25, "3": 18, "4": 5, "5": 5, "6": 3, "7 to 24": 25}, "modes_that_carry_the_most_heat": [{"branch": 2, "at": "q = (1/15, 0, 0)", "equivalent_wavevectors": 4, "frequency_cm-1": 19, "speed_km_per_s": 3.1, "lifetime_ps": 120, "percent_of_heat": 2.9}, {"branch": 1, "at": "q = (1/15, 0, 1/5)", "equivalent_wavevectors": 8, "frequency_cm-1": 21, "speed_km_per_s": 2.1, "lifetime_ps": 110, "percent_of_heat": 2.5}, {"branch": 3, "at": "q = (1/15, 0, 0)", "equivalent_wavevectors": 4, "frequency_cm-1": 27, "speed_km_per_s": 4.6, "lifetime_ps": 48, "percent_of_heat": 2.5}, {"branch": 2, "at": "q = (2/15, 1/15, 1/5)", "equivalent_wavevectors": 16, "frequency_cm-1": 35, "speed_km_per_s": 2.6, "lifetime_ps": 41, "percent_of_heat": 2.0}, {"branch": 3, "at": "q = (1/15, 1/15, 1/5)", "equivalent_wavevectors": 8, "frequency_cm-1": 44, "speed_km_per_s": 4.2, "lifetime_ps": 23, "percent_of_heat": 1.7}, {"branch": 3, "at": "q = (1/15, 0, 1/5)", "equivalent_wavevectors": 8, "frequency_cm-1": 32, "speed_km_per_s": 3.5, "lifetime_ps": 27, "percent_of_heat": 1.7}, {"branch": 3, "at": "q = (1/15, 1/15, 0)", "equivalent_wavevectors": 4, "frequency_cm-1": 41, "speed_km_per_s": 4.6, "lifetime_ps": 36, "percent_of_heat": 1.6}, {"branch": 3, "at": "q = (2/15, 1/15, 1/5)", "equivalent_wavevectors": 16, "frequency_cm-1": 61, "speed_km_per_s": 3.5, "lifetime_ps": 16, "percent_of_heat": 1.4}], "heat_capacity_weighted_anharmonic_linewidth_percent_of_frequency": 2.6, "cubic_forces_at_classical_thermal_displacements_percent_of_harmonic": 15, "four_phonon_percent_of_heat_carrying_phonons_scattering": 13, "tunnelling_percent_of_conductivity": 3}, "ground_state": {"method": "r²SCAN", "program": "dft", "energy_above_hull_meV_per_atom": 0, "magnetic_order": "none"}, "notes_on_the_results": {"notes": ["The conductivity would be 23% higher without four-phonon scattering, and 1% lower in the relaxation-time approximation.", "Our own correction for the longest sound waves, which phono3py's mesh samples poorly, gives 7% of the conductivity.", "Tunnelling isn't calculated again for the mean values without four-phonon scattering, with one isotope of each element and in grains, but is held at 0.23 W/(m K).", "By the fitted force constants, the lowest optical mode at Γ is 58 cm⁻¹, moving the atoms mostly perpendicular to c, with 96% of its kinetic energy on Bi; and the lowest mode of the waves that double the cell, at Z, is 24 cm⁻¹, moving the atoms mostly perpendicular to c, with 76% of its kinetic energy on Bi and 14% on Y. Under 40 cm⁻¹ the fit can be off by tens of cm⁻¹, and can hide a weak instability.", "A separate calculation of its harmonic spectrum, by frozen waves, found no imaginary mode at its own wavevectors."]}, "run_times": {"this_property": ["Drawing of randomly displaced supercells: 1 s on 4 vCPUs (AMD EPYC).", "r²SCAN single point, 64 runs: from 13 s (24 atoms, 12 k-points) to 34 s (40 atoms, 2×2×2 k-mesh) on 4 vCPUs (AMD EPYC), summing to 25 min.", "r²SCAN single point, 30 runs: from 10 s (40 atoms, 10 k-points) to 28 s (40 atoms, 3×3×3 k-mesh) on 16 vCPUs (AMD EPYC), summing to 6.9 min.", "r²SCAN DFPT permittivity and Born charges with their ground state (8 atoms, 100 k-points, further k-points of its own for the field's response): 23 s on 4 vCPUs (AMD EPYC).", "phono3py and FourPhonon, phonon Boltzmann transport with three-phonon scattering and randomly sampled four-phonon processes, after a fit of force constants to given forces (8 atoms, 1,125 three-phonon q-points): 2.1 min on 16 vCPUs (Intel Xeon).", "Together these used 4.1 vCPU-hours."]}}